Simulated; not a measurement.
{"material": "amorphous HfO₂ on Si", "family": "amorphous insulators on silicon, germanium and other cubic channels", "design": {"channel": "Si", "host": "Hf", "guest": null, "share": 0.5, "nitrogen": 0}, "what": "one periodic stack of amorphous HfO₂ and Si(001), with two interfaces", "formula": "Hf37O90Si88", "method": "A stack is periodic, with two abrupt interfaces on Si(001), and has no native oxide, interlayer, hydrogen or fixed charge. The insulator has just enough extra anions to take the electrons of the faces' cut bonds. The insulator was melted and quenched between the faces by the learned potential PET-MAD, with every mass set to 25 u, under restraints that keep the channel whole, its back bonds free of anions, the anions apart and the film unpolarised. Then r²SCAN relaxed it for up to about eight steps at one k-point, with the channel's inner planes held, and lined up the two sides by the potentials at their atoms. The insulator's edges are medians over 6 cells of the glass alone, which PET-MAD quenched and r²SCAN relaxed. They are from PBE0 with 1/ε∞ of exact exchange, in one snapshot of PET-MAD's zero-point and 300 K vibrations. The channel's edges are HSE06's at r²SCAN's lattice, with the valence edge raised as spin–orbit coupling raises r²SCAN's. The code is our DFT code, but for the channel's lattice and spin–orbit shift and the glass's ε∞, which are VASP's.", "check_against_measurements": {"summary": "This method failed its check, against internal photoemission from one group on 12 channels and photoemission from seven groups on silicon. Between channels, a change in the insulator's conduction edge over the channel's valence edge was 0.68 eV off (root mean square), where 0.5 was allowed and predicting no change gives 0.70. A change of insulator was 0.69 eV off for electrons, against 0.64, and 0.87 for holes, against 0.92. Without silica, both were about twice as far off as predicting no change. Against internal photoemission, the conduction edges of insulators other than silica lay 0.5 eV too low on silicon, on average, and 0.5 eV too high on germanium. Barriers for holes were 0.7 eV too high on average, and Al₂O₃'s and HfO₂'s on silicon 0.9 to 2.3 eV too high. Nine of the alloy channels weren't compared, SiGe among them. The channel's gap, which the barrier for electrons subtracts, is unchecked, as are the density, the permittivity and the bonds.", "properties": {}}, "caveats": ["The potential feels no long-range field, and it sets where the ions near the interface end up, and so the interface's dipole. Melting eight pairs again in r²SCAN moved their mean barriers by up to 0.7 eV, and the standard errors leave that out.", "A stack has a gap if r²SCAN gives it over 0.3 eV at its one k-point. The others are averaged in, and the mean is unsound if they are the majority.", "By our own rule, a cell is partly crystallised if its cations' strongest Bragg peak is over half a perfect crystal's. Glassy ones have 0.15 to 0.4 of it, and some lie between.", "The hybrid's gaps of these glasses can miss those of real films by about 2 eV either way. Silica's is 9.9 eV against a measured 8.9 (Afanas'ev and Stesmans, 2000)."], "against_photoemission": "In this design's mean, the insulator's conduction edge over the channel's valence edge is 0.30 eV below the median of 3 series of measurements (whose values span 0.1 eV), and the barrier for holes is 0.92 eV above the median of 6 series of measurements (whose values span 0.6 eV).", "this_stack": {"electron_barrier_ev": 1.326, "hole_barrier_ev": 3.79, "r2scan_gap_at_one_k_point_ev": 1.193}, "mean_of_all_stacks": {"electron_barrier_ev": 1.608, "hole_barrier_ev": 3.508, "percent_with_a_gap": 100.0}, "partly_crystallised": false, "strongest_bragg_peak_of_the_cations": 0.266, "mean_atom_of_the_channel_faces": {"bonds_to_insulator_anions": 2.0, "bonds_to_insulator_cations": 0.0, "bonds_along_the_face": 0.0, "share_with_under_four_bonds": 0.0}, "largest_force_left_ev_angstrom": 0.074, "quench_ps": 13.8, "structure_from_learned_potential": {"lattice_angstrom": [[10.88, 0.0, 0.0], [0.0, 10.88, 0.0], [0.0, 0.0, 30.179]], "sites_fractional": [["Si", 0.0142, 0.996, 0.4509], ["Si", 0.2198, 0.2067, 0.4619], ["Si", 0.0312, 0.5131, 0.4523], ["Si", 0.2261, 0.7293, 0.447], ["Si", 0.5379, 0.0201, 0.456], ["Si", 0.7311, 0.2431, 0.4552], ["Si", 0.5191, 0.5189, 0.446], ["Si", 0.7269, 0.7276, 0.4485], ["Si", 0.1339, 0.3646, 0.4104], ["Si", 0.3759, 0.1183, 0.4142], ["Si", 0.1231, 0.8704, 0.4021], ["Si", 0.3736, 0.6251, 0.4039], ["Si", 0.6257, 0.3716, 0.4047], ["Si", 0.8735, 0.124, 0.4107], ["Si", 0.6268, 0.8766, 0.4052], ["Si", 0.8806, 0.6195, 0.4082], ["Si", 0.9998, 0.2486, 0.3636], ["Si", 0.2545, 0.0005, 0.3623], ["Si", 0.9951, 0.7467, 0.3599], ["Si", 0.2498, 0.4936, 0.3615], ["Si", 0.4939, 0.2459, 0.363], ["Si", 0.7534, 0.0025, 0.3615], ["Si", 0.4985, 0.7529, 0.3603], ["Si", 0.7522, 0.499, 0.3612], ["Si", 0.125, 0.125, 0.3154], ["Si", 0.375, 0.375, 0.3154], ["Si", 0.125, 0.625, 0.3154], ["Si", 0.375, 0.875, 0.3154], ["Si", 0.625, 0.125, 0.3154], ["Si", 0.875, 0.375, 0.3154], ["Si", 0.625, 0.625, 0.3154], ["Si", 0.875, 0.875, 0.3154], ["Si", 0.0, 0.0, 0.2704], ["Si", 0.25, 0.25, 0.2704], ["Si", 0.0, 0.5, 0.2704], ["Si", 0.25, 0.75, 0.2704], ["Si", 0.5, 0.0, 0.2704], ["Si", 0.75, 0.25, 0.2704], ["Si", 0.5, 0.5, 0.2704], ["Si", 0.75, 0.75, 0.2704], ["Si", 0.125, 0.375, 0.2253], ["Si", 0.375, 0.125, 0.2253], ["Si", 0.125, 0.875, 0.2253], ["Si", 0.375, 0.625, 0.2253], ["Si", 0.625, 0.375, 0.2253], ["Si", 0.875, 0.125, 0.2253], ["Si", 0.625, 0.875, 0.2253], ["Si", 0.875, 0.625, 0.2253], ["Si", 0.0, 0.25, 0.1803], ["Si", 0.25, 0.0, 0.1803], ["Si", 0.0, 0.75, 0.1803], ["Si", 0.25, 0.5, 0.1803], ["Si", 0.5, 0.25, 0.1803], ["Si", 0.75, 0.0, 0.1803], ["Si", 0.5, 0.75, 0.1803], ["Si", 0.75, 0.5, 0.1803], ["Si", 0.125, 0.125, 0.1352], ["Si", 0.375, 0.375, 0.1352], ["Si", 0.125, 0.625, 0.1352], ["Si", 0.375, 0.875, 0.1352], ["Si", 0.625, 0.125, 0.1352], ["Si", 0.875, 0.375, 0.1352], ["Si", 0.625, 0.625, 0.1352], ["Si", 0.875, 0.875, 0.1352], ["Si", 0.0031, 0.9975, 0.0875], ["Si", 0.2611, 0.2425, 0.09], ["Si", 0.9996, 0.4995, 0.09], ["Si", 0.2488, 0.7553, 0.0882], ["Si", 0.4941, 0.0013, 0.0888], ["Si", 0.7529, 0.2545, 0.0888], ["Si", 0.503, 0.4942, 0.0884], ["Si", 0.7557, 0.748, 0.0915], ["Si", 0.1381, 0.375, 0.0504], ["Si", 0.3778, 0.1248, 0.037], ["Si", 0.1268, 0.8765, 0.0369], ["Si", 0.3781, 0.6269, 0.0465], ["Si", 0.6335, 0.3763, 0.0392], ["Si", 0.8881, 0.1375, 0.0444], ["Si", 0.6262, 0.8712, 0.0499], ["Si", 0.882, 0.6317, 0.0438], ["Si", 0.0401, 0.2497, 0.9999], ["Si", 0.2277, 0.0228, 0.989], ["Si", 0.0275, 0.7197, 0.9916], ["Si", 0.2388, 0.513, 0.0039], ["Si", 0.5398, 0.2216, 0.993], ["Si", 0.7424, 0.0121, 0.0108], ["Si", 0.5274, 0.7274, 0.0034], ["Si", 0.7424, 0.5315, 0.9971], ["O", 0.7196, 0.2849, 0.8467], ["Hf", 0.5804, 0.2243, 0.8787], ["O", 0.9884, 0.973, 0.7336], ["O", 0.6436, 0.3579, 0.6596], ["Hf", 0.1083, 0.3858, 0.8297], ["O", 0.8904, 0.6354, 0.5413], ["O", 0.4891, 0.5768, 0.6278], ["O", 0.5431, 0.9021, 0.7781], ["O", 0.434, 0.3566, 0.586], ["O", 0.9759, 0.9129, 0.4937], ["O", 0.1967, 0.4072, 0.6805], ["O", 0.9391, 0.4224, 0.7908], ["O", 0.3066, 0.8447, 0.6104], ["Hf", 0.1351, 0.8723, 0.7485], ["Hf", 0.9338, 0.6092, 0.7936], ["O", 0.5688, 0.6303, 0.7185], ["Hf", 0.8372, 0.4576, 0.5379], ["O", 0.0613, 0.7196, 0.715], ["Hf", 0.2671, 0.646, 0.8316], ["Hf", 0.0344, 0.0544, 0.6694], ["O", 0.8129, 0.3386, 0.7149], ["Hf", 0.9995, 0.7994, 0.8711], ["O", 0.4591, 0.4675, 0.4916], ["O", 0.1205, 0.5959, 0.9824], ["O", 0.8167, 0.6272, 0.7417], ["O", 0.9789, 0.8719, 0.6484], ["O", 0.4548, 0.627, 0.8059], ["Hf", 0.3597, 0.8172, 0.9092], ["O", 0.3046, 0.5731, 0.5723], ["O", 0.1283, 0.6246, 0.4654], ["Hf", 0.3322, 0.4724, 0.6341], ["Hf", 0.6378, 0.9423, 0.8416], ["Hf", 0.466, 0.7465, 0.7548], ["O", 0.1485, 0.5303, 0.8816], ["O", 0.7451, 0.6023, 0.6594], ["O", 0.7389, 0.8361, 0.6736], ["O", 0.2908, 0.4578, 0.8269], ["O", 0.8827, 0.166, 0.9266], ["O", 0.4566, 0.8228, 0.6902], ["Hf", 0.8856, 0.7152, 0.6822], ["Hf", 0.8232, 0.0026, 0.913], ["O", 0.8121, 0.9325, 0.9723], ["Hf", 0.8041, 0.272, 0.6447], ["O", 0.3537, 0.4869, 0.7392], ["O", 0.9947, 0.6365, 0.6333], ["O", 0.3626, 0.6309, 0.8907], ["Hf", 0.3261, 0.4378, 0.898], ["O", 0.1247, 0.1356, 0.9735], ["Hf", 0.0445, 0.2067, 0.9022], ["O", 0.4044, 0.2577, 0.7729], ["O", 0.1146, 0.104, 0.6101], ["O", 0.271, 0.957, 0.9436], ["O", 0.9245, 0.6221, 0.8608], ["O", 0.6408, 0.1569, 0.7443], ["O", 0.7892, 0.8564, 0.8696], ["O", 0.0543, 0.1968, 0.8344], ["O", 0.1805, 0.3793, 0.5999], ["Hf", 0.0395, 0.4527, 0.637], ["O", 0.9903, 0.7347, 0.9384], ["O", 0.5753, 0.8538, 0.6079], ["O", 0.7696, 0.3175, 0.4992], ["Hf", 0.1365, 0.7756, 0.6389], ["O", 0.9868, 0.2828, 0.6611], ["O", 0.8496, 0.0899, 0.6602], ["O", 0.2106, 0.2977, 0.8867], ["O", 0.159, 0.9872, 0.7961], ["Hf", 0.2332, 0.2109, 0.5797], ["O", 0.1073, 0.7788, 0.5704], ["Hf", 0.9818, 0.0457, 0.803], ["Hf", 0.289, 0.2697, 0.7199], ["Hf", 0.523, 0.2326, 0.628], ["Hf", 0.4574, 0.4353, 0.7931], ["O", 0.3662, 0.0849, 0.7127], ["O", 0.0046, 0.4975, 0.7039], ["O", 0.6532, 0.0513, 0.8969], ["O", 0.1173, 0.5817, 0.7923], ["O", 0.1126, 0.1021, 0.4657], ["O", 0.5262, 0.1058, 0.8296], ["Hf", 0.7156, 0.9823, 0.6319], ["Hf", 0.9824, 0.5107, 0.9187], ["O", 0.7857, 0.055, 0.8139], ["O", 0.5146, 0.2599, 0.9418], ["O", 0.9827, 0.4464, 0.4961], ["O", 0.198, 0.9217, 0.6829], ["O", 0.0306, 0.343, 0.957], ["O", 0.4827, 0.8675, 0.8678], ["Hf", 0.4943, 0.5169, 0.5529], ["O", 0.4046, 0.3195, 0.6699], ["O", 0.7505, 0.7922, 0.4978], ["O", 0.6326, 0.4117, 0.7697], ["O", 0.7858, 0.9003, 0.5744], ["O", 0.5226, 0.9554, 0.5054], ["O", 0.1894, 0.7867, 0.8681], ["O", 0.887, 0.3945, 0.5993], ["O", 0.2504, 0.226, 0.5146], ["Hf", 0.6978, 0.4864, 0.7122], ["O", 0.3101, 0.4485, 0.9633], ["O", 0.4596, 0.788, 0.9617], ["O", 0.2798, 0.7414, 0.7643], ["O", 0.5552, 0.0551, 0.6576], ["O", 0.2784, 0.7955, 0.4914], ["O", 0.97, 0.3706, 0.8782], ["O", 0.6325, 0.1328, 0.4673], ["Hf", 0.7564, 0.2435, 0.7841], ["O", 0.9923, 0.8005, 0.8032], ["Hf", 0.1824, 0.5568, 0.7254], ["Hf", 0.4913, 0.089, 0.7637], ["Hf", 0.6151, 0.8383, 0.541], ["O", 0.4775, 0.3742, 0.8612], ["O", 0.6696, 0.509, 0.556], ["Hf", 0.2947, 0.7451, 0.5534], ["O", 0.6252, 0.6206, 0.4605], ["O", 0.6413, 0.1098, 0.9906], ["O", 0.3714, 0.1192, 0.6099], ["O", 0.9936, 0.9895, 0.8777], ["O", 0.1319, 0.1717, 0.7103], ["O", 0.6295, 0.6273, 0.986], ["O", 0.4856, 0.7093, 0.5423], ["Hf", 0.9295, 0.8061, 0.544], ["Hf", 0.3822, 0.9691, 0.6567], ["O", 0.6917, 0.1727, 0.6038], ["Hf", 0.5858, 0.7123, 0.6556], ["Hf", 0.0033, 0.317, 0.7288], ["O", 0.2366, 0.6243, 0.6623], ["O", 0.9226, 0.1856, 0.7641], ["O", 0.8239, 0.5056, 0.953], ["O", 0.16, 0.3585, 0.7628]]}, "structure_after_r2scan": {"lattice_angstrom": [[10.88, 0.0, 0.0], [0.0, 10.88, 0.0], [0.0, 0.0, 30.179]], "sites_fractional": [["Si", 0.0109, 0.998, 0.4497], ["Si", 0.2157, 0.2082, 0.4604], ["Si", 0.0274, 0.5149, 0.4522], ["Si", 0.2226, 0.7306, 0.4464], ["Si", 0.5348, 0.0222, 0.4546], ["Si", 0.7274, 0.2442, 0.4539], ["Si", 0.5158, 0.5192, 0.4448], ["Si", 0.7224, 0.7282, 0.4475], ["Si", 0.1305, 0.366, 0.4106], ["Si", 0.3728, 0.1196, 0.4139], ["Si", 0.1207, 0.8716, 0.4018], ["Si", 0.3712, 0.6273, 0.4039], ["Si", 0.6233, 0.3727, 0.4039], ["Si", 0.871, 0.1258, 0.4106], ["Si", 0.6247, 0.8783, 0.4047], ["Si", 0.8782, 0.6212, 0.4085], ["Si", 0.9989, 0.2486, 0.3632], ["Si", 0.2533, 0.0003, 0.3618], ["Si", 0.9944, 0.7461, 0.3596], ["Si", 0.2487, 0.4937, 0.3614], ["Si", 0.4931, 0.2454, 0.3624], ["Si", 0.753, 0.003, 0.3611], ["Si", 0.4978, 0.7528, 0.3599], ["Si", 0.7515, 0.4996, 0.3609], ["Si", 0.125, 0.125, 0.3154], ["Si", 0.375, 0.375, 0.3154], ["Si", 0.125, 0.625, 0.3154], ["Si", 0.375, 0.875, 0.3154], ["Si", 0.625, 0.125, 0.3154], ["Si", 0.875, 0.375, 0.3154], ["Si", 0.625, 0.625, 0.3154], ["Si", 0.875, 0.875, 0.3154], ["Si", 0.0, 0.0, 0.2704], ["Si", 0.25, 0.25, 0.2704], ["Si", 0.0, 0.5, 0.2704], ["Si", 0.25, 0.75, 0.2704], ["Si", 0.5, 0.0, 0.2704], ["Si", 0.75, 0.25, 0.2704], ["Si", 0.5, 0.5, 0.2704], ["Si", 0.75, 0.75, 0.2704], ["Si", 0.125, 0.375, 0.2253], ["Si", 0.375, 0.125, 0.2253], ["Si", 0.125, 0.875, 0.2253], ["Si", 0.375, 0.625, 0.2253], ["Si", 0.625, 0.375, 0.2253], ["Si", 0.875, 0.125, 0.2253], ["Si", 0.625, 0.875, 0.2253], ["Si", 0.875, 0.625, 0.2253], ["Si", 0.0, 0.25, 0.1803], ["Si", 0.25, 0.0, 0.1803], ["Si", 0.0, 0.75, 0.1803], ["Si", 0.25, 0.5, 0.1803], ["Si", 0.5, 0.25, 0.1803], ["Si", 0.75, 0.0, 0.1803], ["Si", 0.5, 0.75, 0.1803], ["Si", 0.75, 0.5, 0.1803], ["Si", 0.125, 0.125, 0.1352], ["Si", 0.375, 0.375, 0.1352], ["Si", 0.125, 0.625, 0.1352], ["Si", 0.375, 0.875, 0.1352], ["Si", 0.625, 0.125, 0.1352], ["Si", 0.875, 0.375, 0.1352], ["Si", 0.625, 0.625, 0.1352], ["Si", 0.875, 0.875, 0.1352], ["Si", 0.0011, 0.9988, 0.0878], ["Si", 0.2592, 0.2437, 0.09], ["Si", 0.9975, 0.5011, 0.0903], ["Si", 0.2475, 0.7557, 0.0882], ["Si", 0.4924, 0.002, 0.0888], ["Si", 0.7511, 0.2554, 0.0889], ["Si", 0.5007, 0.4953, 0.0884], ["Si", 0.7532, 0.7499, 0.0914], ["Si", 0.1343, 0.3756, 0.0506], ["Si", 0.374, 0.1252, 0.0367], ["Si", 0.1224, 0.8763, 0.0371], ["Si", 0.3746, 0.6273, 0.0459], ["Si", 0.6292, 0.3759, 0.0394], ["Si", 0.8843, 0.1372, 0.0445], ["Si", 0.6224, 0.8715, 0.0493], ["Si", 0.8773, 0.6309, 0.0438], ["Si", 0.035, 0.2497, 0.0007], ["Si", 0.2212, 0.0235, 0.99], ["Si", 0.0208, 0.7197, 0.9924], ["Si", 0.2326, 0.5137, 0.0041], ["Si", 0.5353, 0.222, 0.9937], ["Si", 0.7378, 0.0136, 0.0107], ["Si", 0.5228, 0.7286, 0.0029], ["Si", 0.7357, 0.5318, 0.998], ["O", 0.7041, 0.2912, 0.8466], ["Hf", 0.5664, 0.2284, 0.8789], ["O", 0.9733, 0.9766, 0.7329], ["O", 0.6295, 0.3618, 0.6592], ["Hf", 0.0954, 0.3874, 0.8299], ["O", 0.878, 0.6398, 0.5411], ["O", 0.4776, 0.5817, 0.628], ["O", 0.5292, 0.9081, 0.7775], ["O", 0.4202, 0.3596, 0.5851], ["O", 0.969, 0.9158, 0.4927], ["O", 0.1845, 0.4122, 0.68], ["O", 0.9236, 0.4249, 0.7907], ["O", 0.294, 0.8502, 0.6101], ["Hf", 0.1194, 0.8772, 0.748], ["Hf", 0.9183, 0.6126, 0.7947], ["O", 0.5559, 0.6375, 0.7185], ["Hf", 0.8265, 0.4614, 0.5368], ["O", 0.0486, 0.7255, 0.7134], ["Hf", 0.2536, 0.6505, 0.8313], ["Hf", 0.0218, 0.0613, 0.6685], ["O", 0.8003, 0.3468, 0.7138], ["Hf", 0.9872, 0.8013, 0.8717], ["O", 0.4535, 0.4684, 0.4904], ["O", 0.1134, 0.5955, 0.9819], ["O", 0.8051, 0.6303, 0.741], ["O", 0.9664, 0.8782, 0.6475], ["O", 0.4402, 0.6327, 0.8048], ["Hf", 0.3482, 0.8183, 0.9101], ["O", 0.2939, 0.577, 0.5718], ["O", 0.1255, 0.6258, 0.4653], ["Hf", 0.3207, 0.478, 0.6336], ["Hf", 0.6209, 0.9462, 0.8416], ["Hf", 0.4519, 0.7532, 0.754], ["O", 0.1367, 0.5321, 0.8813], ["O", 0.7319, 0.6068, 0.6588], ["O", 0.7265, 0.8409, 0.6727], ["O", 0.2769, 0.4636, 0.826], ["O", 0.8686, 0.1693, 0.9249], ["O", 0.4428, 0.8285, 0.6894], ["Hf", 0.8724, 0.7192, 0.6816], ["Hf", 0.808, 0.006, 0.9124], ["O", 0.8052, 0.9349, 0.9712], ["Hf", 0.7907, 0.2777, 0.6439], ["O", 0.3401, 0.4895, 0.7383], ["O", 0.9819, 0.6407, 0.6329], ["O", 0.3499, 0.6335, 0.8899], ["Hf", 0.3126, 0.4417, 0.8976], ["O", 0.1175, 0.136, 0.9738], ["Hf", 0.0316, 0.2083, 0.9022], ["O", 0.3919, 0.2648, 0.7722], ["O", 0.1046, 0.1111, 0.6098], ["O", 0.2621, 0.9587, 0.9438], ["O", 0.9121, 0.6237, 0.8614], ["O", 0.6267, 0.1659, 0.7444], ["O", 0.7711, 0.8603, 0.8684], ["O", 0.0375, 0.1995, 0.834], ["O", 0.1683, 0.3838, 0.5994], ["Hf", 0.0273, 0.4555, 0.6364], ["O", 0.9817, 0.734, 0.9387], ["O", 0.5646, 0.8566, 0.6068], ["O", 0.7641, 0.3202, 0.4981], ["Hf", 0.1231, 0.7805, 0.6383], ["O", 0.974, 0.287, 0.6609], ["O", 0.8373, 0.0955, 0.6589], ["O", 0.1973, 0.3005, 0.8849], ["O", 0.1415, 0.9893, 0.7965], ["Hf", 0.2239, 0.2172, 0.5783], ["O", 0.0956, 0.7824, 0.5699], ["Hf", 0.9645, 0.0496, 0.8024], ["Hf", 0.2764, 0.2758, 0.7194], ["Hf", 0.5106, 0.2363, 0.627], ["Hf", 0.4439, 0.4403, 0.7933], ["O", 0.3542, 0.091, 0.7123], ["O", 0.9937, 0.5022, 0.703], ["O", 0.6381, 0.0559, 0.896], ["O", 0.1014, 0.5858, 0.792], ["O", 0.1097, 0.1024, 0.4657], ["O", 0.5091, 0.1118, 0.8296], ["Hf", 0.704, 0.9865, 0.6308], ["Hf", 0.9724, 0.5118, 0.9203], ["O", 0.7706, 0.0619, 0.8136], ["O", 0.5079, 0.2621, 0.9424], ["O", 0.9762, 0.4527, 0.4968], ["O", 0.1843, 0.9285, 0.6824], ["O", 0.0218, 0.3416, 0.9571], ["O", 0.4657, 0.8711, 0.867], ["Hf", 0.4827, 0.5197, 0.5514], ["O", 0.3913, 0.3225, 0.6688], ["O", 0.7431, 0.7947, 0.497], ["O", 0.6196, 0.4184, 0.7696], ["O", 0.775, 0.9044, 0.5735], ["O", 0.516, 0.9577, 0.5044], ["O", 0.1753, 0.789, 0.868], ["O", 0.8746, 0.3984, 0.5986], ["O", 0.2449, 0.2309, 0.5136], ["Hf", 0.6834, 0.4922, 0.7118], ["O", 0.3006, 0.4493, 0.9625], ["O", 0.4548, 0.7877, 0.9604], ["O", 0.265, 0.7449, 0.7625], ["O", 0.5429, 0.058, 0.6563], ["O", 0.2717, 0.7989, 0.4913], ["O", 0.959, 0.3738, 0.8786], ["O", 0.6288, 0.1346, 0.4669], ["Hf", 0.7433, 0.2516, 0.7844], ["O", 0.9768, 0.8018, 0.8032], ["Hf", 0.1695, 0.5625, 0.725], ["Hf", 0.4781, 0.0961, 0.7639], ["Hf", 0.606, 0.8397, 0.5396], ["O", 0.4627, 0.3775, 0.8603], ["O", 0.6576, 0.5112, 0.555], ["Hf", 0.2835, 0.7489, 0.5532], ["O", 0.6223, 0.6199, 0.4602], ["O", 0.6372, 0.1102, 0.9893], ["O", 0.3594, 0.1226, 0.6089], ["O", 0.9778, 0.99, 0.8771], ["O", 0.1184, 0.1773, 0.71], ["O", 0.6249, 0.6286, 0.9854], ["O", 0.4754, 0.7115, 0.5413], ["Hf", 0.9183, 0.8104, 0.5427], ["Hf", 0.3678, 0.9754, 0.6561], ["O", 0.6792, 0.1779, 0.603], ["Hf", 0.5731, 0.7189, 0.6552], ["Hf", 0.9896, 0.322, 0.7288], ["O", 0.2237, 0.6292, 0.6617], ["O", 0.9075, 0.1895, 0.7629], ["O", 0.8143, 0.5042, 0.9531], ["O", 0.146, 0.3634, 0.7625]]}, "definitions": "The barrier for holes is the channel's valence edge less the insulator's, and that for electrons is the insulator's conduction edge less the channel's. By our own rule, the glass's valence edge passes over one filled level for every 20 anions, which in oxides usually puts it 0.2 to 0.7 eV under the highest, and with nitrogen can put it further. Its conduction edge passes over up to as many empty levels that are spread over fewer than ten atoms.", "run_times": ["r²SCAN and HSE06 on the channel's crystal in our DFT code (8 atoms): 26 s on 16 vCPUs (Intel Xeon).", "melt, quench and vibrations of the glass with PET-MAD, 6 runs (99 atoms): 858 to 1,550 s each on 4 vCPUs (AMD EPYC, Intel Xeon).", "r²SCAN relaxation of the glass in our DFT code, 6 runs (99 atoms): 121 to 575 s each on 16 vCPUs (AMD EPYC, Intel Xeon).", "levels of the glass in our DFT code, once with HSE06 and twice with dielectric-dependent PBE0, 6 runs (99 atoms): 457 to 883 s each on 16 vCPUs (AMD EPYC, Intel Xeon).", "melt and quench of the insulator on the channel with PET-MAD, 10 runs (215 atoms): 598 to 1,640 s each on 16 vCPUs (AMD EPYC, Intel Xeon).", "r²SCAN relaxation of the stack in our DFT code, 10 runs (215 atoms): 132 to 196 s each on 16 vCPUs (AMD EPYC, Intel Xeon)."]}